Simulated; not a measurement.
{"material": "amorphous Ni₅₆Co₂₉Si₁₅", "nominal_atomic_percent": {"Co": 29.0, "Ni": 56.0, "Si": 15.0}, "how_its_cells_were_made": "The learned potential PET-OMat-S 1.0 cooled 6 melts of about 100 atoms (starting temperature 1800 to 2100 K) at 19 to 59 K/ps, with its pressure corrected to DFT's, to 45% of their starting temperature, and then to 300 K in a few ps. VASP, in r²SCAN at one k-point, with collinear spin from a ferromagnetic start, then relaxed each glass's atoms and volume at 0 K. So fast a quench leaves more disorder than a real glass has, and the composition may really crystallise or unmix.", "cell": "Number 5 of 5. One cell's values scatter about the glass's.", "atoms_in_the_cell": {"Co": 30, "Ni": 57, "Si": 15}, "structure": {"method": "A learned potential's quench, relaxed in r²SCAN by VASP.", "cubic_cell_side_angstrom": 10.351, "positions_angstrom": {"Co": [[0.54, 7.6, 1.79], [6.17, 1.36, 9.73], [10.3, 3.21, 8.11], [2.7, 7.85, 2.44], [8.43, 8.43, 1.03], [6.42, 7.96, 9.71], [6.83, 10.0, 8.18], [10.32, 9.56, 0.42], [5.23, 8.43, 7.58], [5.8, 6.09, 8.35], [7.22, 2.75, 3.38], [1.15, 4.9, 9.37], [8.21, 1.83, 8.33], [6.1, 4.65, 4.55], [2.92, 3.91, 0.75], [6.36, 0.57, 4.15], [0.75, 2.93, 0.32], [2.27, 8.7, 0.12], [5.43, 6.78, 5.74], [8.15, 0.22, 10.17], [6.59, 7.18, 1.7], [6.75, 4.9, 2.28], [2.61, 5.44, 2.65], [0.8, 9.26, 8.67], [8.33, 4.83, 4.0], [8.64, 8.95, 5.28], [7.39, 5.38, 6.35], [6.32, 8.96, 5.48], [9.28, 4.4, 9.91], [2.37, 2.89, 8.92]], "Ni": [[7.4, 9.07, 3.18], [4.55, 3.7, 2.81], [7.55, 4.08, 8.22], [3.58, 2.66, 6.81], [3.97, 1.83, 0.31], [1.65, 4.66, 4.78], [4.94, 0.4, 6.43], [3.12, 9.55, 8.0], [5.37, 2.5, 5.08], [5.57, 1.46, 2.07], [4.72, 5.56, 0.55], [3.51, 6.6, 6.96], [3.01, 2.72, 4.41], [9.32, 10.24, 7.43], [2.58, 0.63, 5.84], [9.81, 4.25, 5.86], [8.78, 0.87, 4.12], [2.41, 6.39, 0.44], [6.22, 9.63, 1.17], [10.13, 1.22, 9.52], [2.92, 6.97, 4.63], [2.07, 0.63, 9.99], [7.0, 6.88, 4.08], [9.85, 5.65, 7.77], [9.93, 1.4, 1.79], [3.86, 10.07, 1.72], [9.71, 1.83, 6.12], [10.26, 7.0, 9.95], [7.82, 2.64, 0.52], [4.65, 9.78, 9.77], [4.8, 6.22, 3.09], [4.97, 8.65, 3.44], [9.13, 6.58, 5.41], [7.45, 0.75, 6.19], [1.25, 1.05, 7.69], [1.84, 8.54, 6.36], [8.76, 6.06, 1.38], [2.33, 9.43, 4.06], [1.94, 4.63, 7.17], [5.08, 4.49, 6.81], [3.92, 7.47, 9.22], [1.27, 3.39, 2.66], [1.66, 7.04, 8.35], [6.02, 2.28, 7.44], [0.11, 5.65, 3.38], [8.73, 8.62, 9.01], [4.91, 3.57, 9.1], [4.5, 7.88, 1.08], [6.98, 5.09, 10.31], [7.51, 7.66, 7.11], [1.02, 1.25, 3.93], [0.57, 7.9, 4.37], [1.56, 10.19, 1.95], [9.24, 3.8, 1.98], [9.84, 9.55, 2.89], [4.09, 0.65, 3.96], [9.98, 7.99, 7.07]], "Si": [[1.03, 6.41, 6.07], [0.62, 5.18, 1.23], [3.86, 4.86, 4.91], [1.4, 2.72, 6.03], [3.43, 5.23, 8.87], [7.79, 0.72, 2.05], [7.66, 3.04, 5.86], [0.35, 10.05, 5.48], [4.04, 1.23, 8.45], [8.17, 6.41, 9.0], [5.66, 3.38, 0.86], [2.83, 1.8, 2.29], [9.0, 7.43, 3.23], [3.95, 8.86, 5.6], [9.8, 2.93, 3.98]]}}, "density": {"method": "The volume that VASP's r²SCAN gave after the learned potential's quench.", "known_error": "Against 31 measured amorphous metals it was 3% high on average, and its root-mean-square error in a change was 9%.", "g_per_cm3": 8.29}}